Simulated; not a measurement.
{"material": "amorphous Be₀.₉Ga₀.₁O₁.₀₅ on GaN", "family": "amorphous insulators on GaN and silicon carbide", "design": {"channel": "GaN", "host": "Be", "guest": "Ga", "share": 0.1, "nitrogen": 0}, "what": "band alignment of amorphous Be₀.₉Ga₀.₁O₁.₀₅ on GaN(0001)", "method": "The line-up is the mean of 10 stacks in r²SCAN, and the insulator's edges are the median of 6 vibrating cells in dielectric-dependent PBE0. All were quenched with the learned potential PET-MAD. The channel's edges are HSE06's, with spin–orbit coupling. The code is our DFT code, but for the channel's lattice and spin–orbit shift and the permittivity, which are VASP's. The interfaces are abrupt, with no interlayer. A stack has a gap if r²SCAN gives it over 0.3 eV at its one k-point. The others are averaged in, and the barriers are unsound if they are the majority. The optical permittivity is from r²SCAN in VASP.", "check_against_measurements": {"summary": "Barriers for holes were compared with 18 photoemission values from three groups, mostly of simple oxides on GaN. A change of insulator within one group's values was 0.63 eV off, against 1.03 eV for predicting no change, but among the metal oxides alone it was hardly better than predicting no change. Barriers for electrons failed the same check (1.6 eV off, no better than no change), and oxynitrides, the interface's own dipole and the other properties are unchecked.", "properties": {"barrier for holes": {"bar": "missed, with an error in a change of 0.63 eV, where 0.5 was allowed and predicting no change gives 1.03", "least_change_taken_as_resolved": "0.65 eV"}}, "failed": {"barrier for electrons": "an error in a change of 1.63 eV, against a bar of 0.50 and 1.60 for predicting no change"}}, "known_limit": "Against 12 measured cases on GaN and SiC, ten of this method's conduction edges were within about 0.8 eV, as often high as low. MgO's was about 3 eV too low, and that of an oxide of Al and Ti 1.5 eV too high. So a change in the barrier for electrons between insulators was no better than predicting none.", "caveats": ["By our own rule, a cell is partly crystallised if its cations' strongest Bragg peak is over half a perfect crystal's. Glassy ones have 0.15 to 0.4 of it, and some lie between.", "The hybrid's gaps of these glasses can miss those of real films by about 2 eV either way. Silica's is 9.9 eV against a measured 8.9 (Afanas'ev and Stesmans, 2000), and MgO's barriers on GaN are 2.3 eV for holes and 0.1 for electrons, against a measured 1.2 and 2.8 (Supardan and colleagues, 2019)."], "percent_of_stacks_with_a_gap": 100.0, "channel_gap_ev": 3.154, "values": {"electron_barrier_ev": 2.48, "hole_barrier_ev": 1.811, "insulator_gap_ev": 7.446, "density_g_cm3": 2.756, "optical_permittivity": 2.711}, "standard_errors_of_sampling": {"electron_barrier_ev": 0.121, "hole_barrier_ev": 0.113, "insulator_gap_ev": 0.058, "density_g_cm3": 0.029, "optical_permittivity": 0.017}, "partly_crystallised_but_counted_with_the_rest": {"stacks": "0 of 10", "cells_of_the_glass": "0 of 6"}, "definitions": "The barrier for holes is the channel's valence edge less the insulator's, and that for electrons is the insulator's conduction edge less the channel's. By our own rule, the glass's valence edge passes over one filled level for every 20 anions, which in oxides usually puts it 0.2 to 0.7 eV under the highest, and with nitrogen can put it further. Its conduction edge passes over up to as many empty levels that are spread over fewer than ten atoms.", "run_times": ["r²SCAN and HSE06 on the channel's crystal in our DFT code (4 atoms): 11 s on 16 vCPUs (Intel Xeon).", "melt, quench and vibrations of the glass with PET-MAD, 6 runs (156 atoms): 3,368 to 5,011 s each on 4 vCPUs (AMD EPYC).", "r²SCAN relaxation of the glass in our DFT code, 6 runs (156 atoms): 132 to 543 s each on 16 vCPUs (AMD EPYC, Intel Xeon).", "levels of the glass in our DFT code, once with HSE06 and twice with dielectric-dependent PBE0, 6 runs (156 atoms): 239 to 537 s each on 16 vCPUs (AMD EPYC, Intel Xeon).", "melt and quench of the insulator on the channel with PET-MAD, 10 runs (333 atoms): 905 to 2,586 s each on 16 vCPUs (AMD EPYC, Intel Xeon).", "r²SCAN relaxation of the stack in our DFT code, 10 runs (423 atoms): 280 to 641 s each on 16 vCPUs (AMD EPYC, Intel Xeon)."]}